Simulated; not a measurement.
{"material": "amorphous SiO₂/largely crystalline HfO₂ with an oxide layer of 75% Ga and 25% Eu", "family": "dipole layers between amorphous silica and largely crystalline hafnia", "design": {"dopant": "Eu", "codopant": "Ga", "share": 75}, "added_cations_1e14_per_cm2": {"Eu": 1.81, "Ga": 5.44}, "method": "Learned potentials made this structure. NEP89 quenched the two films, and PET-MAD relaxed them, and then, with every mass set to 25 u, melted the middle of the stack at 5000 K, held it at 3200 K for 4.5 ps, cooled it to 1400 K in 9 ps and then to 100 K, and relaxed it. r²SCAN in VASP at 420 eV (PAW, Γ point, dipole correction) then relaxed it for up to 12 steps, towards 0.12 eV/Å. Atoms tagged 0 stayed where the potentials put them, and those tagged 2 moved as one body. A threshold shift is the vacuum step of a blank, which is the same stack with a layer of HfO₂, less this stack's. The learned potential is poor for open 4f shells, so it melted Y in place of Eu, and only the DFT relaxation tells the two apart. There Eu is trivalent, with its 4f electrons held in the core, so their levels are left out of the gap. Our DFT code has no PAW file of Eu, Gd or Yb with 4f in the core, so VASP calculated these cells. The undoped ones are our DFT code's.", "check_against_measurements": "This method missed its check: for six elements, differences between mean shifts were 0.32 V off, where 0.25 was allowed and predicting no change gives 0.44. That supports a large change's direction, and not its size. The other quantities are unchecked. No measured shift was compared for Eu. No measured shift was compared for Ga.", "limits": "There is no silicon channel, gate metal or fixed charge, and the layer was put at the interface by hand. The potentials have no explicit long-range electrostatics. PET-MAD's energies favour large dipoles more than r²SCAN's do, so it probably exaggerates differences between layers. The slab's free faces can set its gap. The melt's height is fixed by an assumed volume for each oxide, which the added thickness mostly repeats.", "note": "This is one small glass. Its step scatters from glass to glass by 0.6 to 1.2 V, depending on the layer, so only the mean of many is a prediction. A state's shares are of its weight inside VASP's PAW spheres, and another division would give other shares.", "zero_of_the_shifts": "The blank only adds HfO₂ to HfO₂, which should shift nothing, yet its vacuum step lies 0.26 ± 0.05 V from that of the stack with no layer, for an unknown cause. So the zero of these shifts is unsure by about that much, and those from the blank were mostly more negative than the measured ones. This layer's mean shift is negative from the blank and positive from the stack with no layer, so the calculation doesn't show which way it moves a threshold.", "threshold_shift_of_all_cells_V": {"mean": -0.096, "standard_error": 0.076, "cells": 128, "mean_from_the_stack_with_no_layer": 0.169}, "r2SCAN": {"vacuum_step_hafnia_less_silica_eV": -1.629, "slab_gap_eV": 4.036, "highest_filled_state_shares": {"O": 0.95, "Si": 0.0, "Hf": 0.01, "Eu": 0.02, "Ga": 0.01}, "lowest_empty_state_shares": {"O": 0.34, "Si": 0.01, "Hf": 0.28, "Eu": 0.05, "Ga": 0.32}, "threshold_shift_V": 0.339, "largest_force_left_eV_per_angstrom": 0.289, "dopants": {"Eu": {"effective_coordination_number": 5.3, "oxygen_bond_angstrom": 2.298, "share_of_its_oxygens_on_Si": 0.42, "share_of_its_oxygens_on_Hf": 0.75}, "Ga": {"effective_coordination_number": 4.19, "oxygen_bond_angstrom": 1.883, "share_of_its_oxygens_on_Si": 0.2, "share_of_its_oxygens_on_Hf": 0.75}}, "Si_O_Si_bridges": 44, "oxygens_on_one_Si": 8, "O_O_bonds": 0}, "structure_from_the_learned_potentials": {"cell_angstrom": [10.5, 10.5, 29.0], "elements": "O O O Si O Si Si Si Si O O O Si O O Si O O Si O Si O O Si O Si O Si O Si O O O O O Si O O Si O Si O O O O O O Si O O O O O O O Si O Si Si Si Si O Si O O O O O Si O O O O Hf O Hf Hf O O O O O O O O O Hf Hf O O O Hf O Hf O O O O Hf O Hf O O O Hf O Hf Hf O O O O Hf Hf Hf O Hf Hf O Hf O O O Hf Hf Hf O O O Hf O Hf O O O O O O O O Hf O O O O O Eu O Ga O Ga Ga Ga O Ga O O O O O O Eu Ga O", "tags": "10100111100101111100001100001000111111010101001000010001111010110101010022122122122221112121112222212211211121221221111211112212122111212111122211111111111111111111", "positions_angstrom": [[3.013, 5.409, 10.35], [8.64, 5.703, 7.687], [2.29, 9.85, 9.313], [5.654, 4.928, 6.878], [6.681, 10.021, 8.987], [5.98, 0.937, 9.295], [0.402, 4.064, 12.26], [3.128, 6.834, 11.16], [1.693, 4.89, 9.474], [6.353, 4.644, 8.324], [8.553, 8.902, 7.569], [0.892, 2.537, 12.439], [1.719, 0.686, 8.668], [7.272, 2.107, 13.196], [7.844, 6.251, 12.033], [9.547, 9.913, 11.344], [4.649, 0.542, 10.163], [0.427, 0.041, 11.802], [2.967, 1.622, 6.099], [2.766, 3.223, 5.788], [8.082, 9.222, 9.066], [2.188, 3.916, 8.157], [7.647, 8.044, 10.155], [1.338, 1.312, 11.516], [8.873, 7.211, 5.54], [7.969, 4.474, 8.534], [9.904, 9.843, 5.528], [2.728, 4.519, 6.742], [9.258, 4.055, 12.405], [0.227, 0.651, 6.069], [0.451, 7.987, 6.91], [4.494, 1.259, 5.606], [6.659, 4.109, 11.811], [9.359, 9.975, 9.727], [8.494, 4.594, 10.01], [2.754, 8.356, 9.502], [1.374, 1.658, 9.922], [7.205, 8.321, 13.1], [8.563, 2.838, 6.146], [2.755, 0.803, 12.036], [8.208, 5.837, 6.116], [6.824, 1.905, 10.341], [2.876, 1.287, 7.693], [4.885, 2.264, 12.076], [8.455, 3.114, 7.76], [5.592, 3.574, 6.012], [0.995, 2.021, 15.873], [9.53, 8.482, 6.356], [0.432, 0.506, 7.685], [6.58, 5.996, 6.069], [1.726, 0.815, 5.407], [1.794, 7.676, 10.673], [4.114, 5.325, 7.003], [0.811, 6.047, 8.696], [7.326, 1.817, 5.731], [8.017, 7.827, 11.736], [9.539, 2.582, 18.224], [4.312, 0.779, 11.743], [3.637, 7.059, 14.323], [1.43, 6.865, 7.444], [6.453, 2.508, 11.827], [1.761, 5.754, 6.293], [8.104, 4.759, 11.542], [0.736, 4.372, 10.678], [8.563, 4.352, 5.461], [2.366, 6.624, 15.234], [5.712, 1.647, 7.845], [4.124, 7.866, 10.297], [5.797, 2.002, 6.274], [8.286, 0.096, 12.015], [2.737, 7.598, 8.074], [9.898, 2.016, 5.765], [8.279, 2.993, 21.78], [9.753, 9.992, 23.164], [9.804, 8.122, 19.238], [9.755, 2.992, 23.164], [1.916, 8.242, 22.061], [7.602, 6.437, 18.041], [0.549, 4.74, 23.532], [3.029, 6.492, 21.777], [7.655, 8.23, 15.987], [5.75, 6.494, 21.583], [8.608, 1.243, 23.593], [3.356, 4.742, 23.591], [8.277, 6.495, 21.78], [3.841, 8.578, 14.994], [5.834, 2.996, 19.501], [0.611, 6.513, 19.45], [0.548, 8.242, 23.535], [0.936, 4.98, 13.454], [5.749, 9.992, 21.583], [5.745, 10.059, 19.418], [7.006, 4.714, 19.895], [8.452, 4.528, 17.78], [0.502, 2.991, 21.576], [5.797, 1.241, 23.54], [3.031, 2.992, 21.776], [8.608, 8.244, 23.593], [4.503, 2.991, 23.167], [6.914, 10.145, 17.828], [7.166, 1.243, 22.068], [3.355, 1.243, 23.59], [3.409, 6.894, 12.732], [4.527, 4.611, 19.347], [7.168, 4.743, 22.066], [1.696, 9.486, 17.514], [0.308, 5.904, 15.2], [0.654, 9.778, 19.336], [0.5, 9.991, 21.577], [2.102, 2.986, 18.197], [0.5, 6.492, 21.578], [8.609, 4.744, 23.592], [8.181, 8.478, 17.96], [7.164, 8.243, 22.07], [1.918, 4.74, 22.061], [1.221, 1.156, 19.885], [5.905, 1.445, 16.672], [7.368, 6.9, 14.626], [1.72, 4.736, 20.015], [4.5, 9.991, 23.167], [1.778, 8.234, 19.96], [3.48, 4.102, 16.5], [9.232, 6.577, 14.297], [5.85, 6.416, 19.198], [1.917, 1.242, 22.06], [9.753, 6.492, 23.164], [4.902, 10.252, 12.831], [5.797, 4.741, 23.537], [9.71, 10.2, 17.799], [4.5, 6.49, 23.167], [5.752, 2.991, 21.582], [9.804, 1.439, 16.545], [9.83, 4.945, 19.186], [7.021, 8.32, 19.777], [3.355, 8.242, 23.589], [5.542, 3.036, 15.402], [0.548, 1.243, 23.532], [6.865, 1.265, 20.059], [5.044, 6.244, 14.631], [6.095, 0.037, 15.279], [0.56, 3.072, 19.458], [3.028, 9.992, 21.777], [8.277, 9.993, 21.78], [5.796, 8.242, 23.542], [2.057, 6.241, 18.045], [4.641, 8.381, 18.906], [7.893, 10.374, 14.07], [9.545, 8.354, 11.862], [5.13, 4.861, 15.972], [6.832, 3.157, 17.751], [0.242, 9.174, 16.365], [4.416, 10.288, 14.59], [3.005, 4.65, 18.298], [9.818, 4.618, 16.35], [2.661, 2.392, 16.451], [3.847, 1.024, 15.949], [10.408, 7.44, 16.587], [7.195, 4.95, 15.461], [8.05, 1.883, 15.686], [4.983, 6.202, 17.362], [9.866, 10.277, 15.209], [3.266, 7.871, 17.271], [7.223, 3.242, 14.662], [4.892, 1.343, 18.482]]}, "structure_after_r2SCAN": {"cell_angstrom": [10.5, 10.5, 29.0], "elements": "O O O Si O Si Si Si Si O O O Si O O Si O O Si O Si O O Si O Si O Si O Si O O O O O Si O O Si O Si O O O O O O Si O O O O O O O Si O Si Si Si Si O Si O O O O O Si O O O O Hf O Hf Hf O O O O O O O O O Hf Hf O O O Hf O Hf O O O O Hf O Hf O O O Hf O Hf Hf O O O O Hf Hf Hf O Hf Hf O Hf O O O Hf Hf Hf O O O Hf O Hf O O O O O O O O Hf O O O O O Eu O Ga O Ga Ga Ga O Ga O O O O O O Eu Ga O", "tags": "10100111100101111100001100001000111111010101001000010001111010110101010022122122122221112121112222212211211121221221111211112212122111212111122211111111111111111111", "positions_angstrom": [[3.045, 5.381, 10.29], [8.64, 5.703, 7.687], [2.329, 9.856, 9.314], [5.654, 4.928, 6.878], [6.681, 10.021, 8.987], [5.98, 0.936, 9.281], [0.406, 3.967, 12.222], [3.231, 6.79, 11.099], [1.7, 4.875, 9.458], [6.353, 4.644, 8.324], [8.553, 8.902, 7.569], [0.59, 2.369, 12.38], [1.719, 0.686, 8.668], [7.695, 1.904, 13.066], [7.741, 6.2, 11.993], [9.718, 9.689, 11.238], [4.643, 0.592, 10.152], [0.583, -0.165, 11.753], [2.967, 1.622, 6.099], [2.766, 3.223, 5.788], [8.082, 9.222, 9.066], [2.188, 3.916, 8.157], [7.634, 8.018, 10.115], [1.31, 1.248, 11.499], [8.873, 7.211, 5.54], [7.969, 4.474, 8.534], [9.904, 9.843, 5.528], [2.728, 4.519, 6.742], [9.293, 4.154, 12.428], [0.227, 0.651, 6.069], [0.451, 7.987, 6.91], [4.494, 1.259, 5.606], [6.726, 3.926, 11.881], [9.476, 9.839, 9.647], [8.479, 4.549, 10.018], [2.804, 8.36, 9.494], [1.301, 1.616, 9.916], [7.315, 8.234, 13.086], [8.563, 2.838, 6.146], [2.803, 1.111, 12.016], [8.208, 5.837, 6.116], [6.903, 1.835, 10.308], [2.876, 1.287, 7.693], [5.185, 1.936, 12.317], [8.455, 3.114, 7.76], [5.592, 3.574, 6.012], [1.381, 1.751, 15.761], [9.53, 8.482, 6.356], [0.432, 0.506, 7.685], [6.58, 5.996, 6.069], [1.726, 0.815, 5.407], [1.888, 7.668, 10.693], [4.114, 5.325, 7.003], [0.811, 6.047, 8.696], [7.326, 1.817, 5.731], [8.041, 7.775, 11.674], [10.06, 2.261, 18.119], [4.316, 0.692, 11.748], [3.822, 6.85, 14.236], [1.43, 6.865, 7.444], [6.672, 2.306, 11.858], [1.761, 5.754, 6.293], [8.083, 4.707, 11.548], [0.787, 4.301, 10.667], [8.563, 4.352, 5.461], [2.49, 6.499, 15.105], [5.712, 1.647, 7.845], [4.198, 7.838, 10.224], [5.797, 2.002, 6.274], [8.385, -0.198, 11.866], [2.737, 7.598, 8.074], [9.898, 2.016, 5.765], [8.848, 2.623, 21.611], [10.322, 9.622, 22.996], [10.342, 7.775, 19.134], [10.323, 2.622, 22.996], [2.484, 7.872, 21.892], [8.114, 6.08, 17.945], [1.117, 4.37, 23.363], [3.597, 6.122, 21.608], [7.902, 7.892, 15.894], [6.318, 6.124, 21.414], [9.176, 0.874, 23.424], [3.925, 4.372, 23.422], [8.846, 6.126, 21.612], [4.159, 8.315, 14.951], [6.329, 2.614, 19.352], [1.101, 6.177, 19.334], [1.117, 7.873, 23.366], [1.094, 4.754, 13.426], [6.317, 9.623, 21.415], [6.367, 9.699, 19.265], [7.562, 4.311, 19.74], [8.923, 4.156, 17.849], [1.071, 2.622, 21.408], [6.365, 0.872, 23.371], [3.599, 2.623, 21.607], [9.177, 7.875, 23.424], [5.071, 2.621, 22.998], [7.439, 9.822, 17.621], [7.734, 0.874, 21.9], [3.924, 0.873, 23.421], [3.585, 6.738, 12.647], [5.057, 4.241, 19.19], [7.736, 4.374, 21.898], [2.17, 9.138, 17.392], [0.492, 5.731, 15.11], [1.152, 9.423, 19.208], [1.068, 9.621, 21.409], [2.628, 2.632, 18.065], [1.069, 6.123, 21.409], [9.178, 4.375, 23.423], [8.738, 8.089, 17.736], [7.732, 7.874, 21.901], [2.486, 4.371, 21.892], [1.756, 0.797, 19.737], [6.338, 1.092, 16.547], [7.582, 6.678, 14.45], [2.283, 4.384, 19.86], [5.068, 9.622, 22.999], [2.324, 7.877, 19.791], [3.821, 3.87, 16.298], [9.468, 6.445, 14.166], [6.376, 6.094, 19.042], [2.485, 0.873, 21.892], [10.322, 6.123, 22.995], [4.628, 9.914, 12.668], [6.366, 4.372, 23.368], [10.211, 9.903, 17.712], [5.069, 6.121, 22.998], [6.32, 2.622, 21.414], [10.228, 1.122, 16.45], [10.379, 4.573, 19.132], [7.62, 8.004, 19.618], [3.924, 7.872, 23.42], [5.962, 2.699, 15.362], [1.116, 0.874, 23.363], [7.424, 0.9, 19.904], [5.198, 5.991, 14.532], [6.42, -0.21, 15.04], [1.11, 2.711, 19.322], [3.596, 9.623, 21.608], [8.845, 9.624, 21.612], [6.364, 7.872, 23.373], [2.461, 5.893, 17.86], [5.235, 7.978, 18.863], [8.349, 10.131, 14.02], [9.64, 8.126, 11.746], [5.488, 4.554, 15.774], [7.33, 2.782, 17.632], [0.758, 8.89, 16.23], [4.695, 10.021, 14.471], [3.496, 4.332, 18.167], [10.067, 4.4, 16.248], [3.069, 2.132, 16.282], [4.239, 0.738, 15.875], [10.501, 7.261, 16.534], [7.422, 4.728, 15.106], [8.488, 1.579, 15.563], [5.48, 5.843, 17.247], [10.362, 10.0, 15.104], [3.789, 7.559, 17.225], [7.624, 2.971, 14.567], [5.41, 0.967, 18.381]]}, "run_times": ["melt and quench of 2 cells with the learned potential PET-MAD, 64 runs (164 atoms): 3,142 to 5,667 s each on 4 vCPUs (AMD EPYC).", "r²SCAN relaxation in VASP, 128 runs (164 atoms): 1,102 to 7,473 s each on 16 vCPUs (AMD EPYC, Intel Xeon).", "HSE06 single point in VASP, 4 runs (164 atoms): 1,458 to 1,995 s each on 16 vCPUs (AMD EPYC, Intel Xeon)."]}